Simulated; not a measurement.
{"formula": "BiPd3O6", "space_group": "Cmmm", "property": "electric field gradients and quadrupole couplings", "method": {"name": "r²SCAN", "program": "dft", "known_error": "In our tests on 74 crystals, 83 quadrupole couplings of various elements lay typically 10% from the measured ones, and within 25% four times in five, though small ones can be far off."}, "notes": ["The gradients are for atoms at rest. Vzz is the tensor's principal value of largest size. A coupling is the size of eQVzz/h, for the isotope's tabulated quadrupole moment Q (Stone, IAEA, INDC(NDS)-0833, 2021, and for Bi arXiv:2503.19488). A site's number counts its element's sites in the structure's order. The gradients are calculated with harder PAW data than usual, which can change the gradients at elements other than Bi by about a tenth.", "Spin–orbit coupling is left out, which can move the gradients at and beside Bi. In our tests it moved some heavy elements' by next to nothing, and Bi's in Bi₂Se₃ by over half."], "caution": "Some of these results are doubtful; see the notes after them.", "values": {"sites": {"Bi": {"Vzz_1e21_V_per_m2": 8.12, "asymmetry": 0.39, "Vzz_axis": "along a", "isotope": "209Bi", "quadrupole_coupling_size_MHz": 82.9, "highest_NQR_line_MHz": 13.6}, "Pd1": {"Vzz_1e21_V_per_m2": null}, "Pd2": {"Vzz_1e21_V_per_m2": null}, "O1": {"Vzz_1e21_V_per_m2": -10.1, "asymmetry": 0.67, "isotope": "17O", "quadrupole_coupling_size_MHz": 6.26, "highest_NQR_line_MHz": 1.75}, "O2": {"Vzz_1e21_V_per_m2": -9.94, "asymmetry": 0.42, "isotope": "17O", "quadrupole_coupling_size_MHz": 6.15, "highest_NQR_line_MHz": 1.79}}}, "structure": {"cell": {"a": 7.197, "b": 10.271, "c": 3.352}, "sites": [["Bi", "2a", 0, 0, 0], ["Pd", "2b", 0.5, 0, 0], ["Pd", "4f", 0.25, 0.25, 0.5], ["O", "4j", 0, 0.165, 0.5], ["O", "8p", 0.2029, 0.369, 0]], "relaxed_in": "r²SCAN", "starting_structure": "a calculated one from the Alexandria database"}, "ground_state": {"method": "r²SCAN", "program": "dft", "energy_above_hull_meV_per_atom": 35, "magnetic_order": "none"}, "notes_on_the_results": {"notes": ["In 10²¹ V/m², Vzz comes out as −3.36 (asymmetry 0.17) at Pd1 and +3.1 (asymmetry 0.64) at Pd2. That isn't given as a value, since it's what is left of large parts that cancel, on which our codes have disagreed.", "By Löwdin's projections, Bi's p orbital along the axis of Vzz holds 0.54 electrons, and the two across it 0.55 each on average. These counts move charge from anions to cations, so they compare only between sites with like neighbours, and to about 0.03 electron. In our tests an imbalance of under 0.2 electron followed the gradient poorly.", "At O1 and O2, a coarser mesh of k-points may change the gradient by up to a quarter, or by 0.04 × 10²¹ V/m² where it is small."]}, "run_times": {"this_property": ["r²SCAN single point with electric field gradients, 2 runs (10 atoms, 800 eV cutoff): 33 s (1,600 k-points) and 53 s (3,072 k-points) on 16 vCPUs (Intel Xeon).", "r²SCAN single point (10 atoms, 768 k-points): 51 s on 4 vCPUs (Intel Xeon).", "Together these used 26 vCPU-minutes."]}}